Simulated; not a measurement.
{"material": "amorphous Ga₀.₇P₀.₃O₁.₈ on Si", "family": "amorphous insulators on silicon, germanium and other cubic channels", "design": {"channel": "Si", "host": "Ga", "guest": "P", "share": 0.3, "nitrogen": 0}, "what": "one periodic stack of amorphous Ga₀.₇P₀.₃O₁.₈ and Si(001), with two interfaces", "formula": "Ga32O99P14Si88", "method": "A stack is periodic, with two abrupt interfaces on Si(001), and has no native oxide, interlayer, hydrogen or fixed charge. The insulator has just enough extra anions to take the electrons of the faces' cut bonds. The insulator was melted and quenched between the faces by the learned potential PET-MAD, with every mass set to 25 u, under restraints that keep the channel whole, its back bonds free of anions, the anions apart and the film unpolarised. Then r²SCAN relaxed it for up to about eight steps at one k-point, with the channel's inner planes held, and lined up the two sides by the potentials at their atoms. The insulator's edges are medians over 6 cells of the glass alone, which PET-MAD quenched and r²SCAN relaxed. They are from PBE0 with 1/ε∞ of exact exchange, in one snapshot of PET-MAD's zero-point and 300 K vibrations. The channel's edges are HSE06's at r²SCAN's lattice, with the valence edge raised as spin–orbit coupling raises r²SCAN's. The code is our DFT code, but for the channel's lattice and spin–orbit shift and the glass's ε∞, which are VASP's.", "check_against_measurements": {"summary": "This method failed its check, against internal photoemission from one group on 12 channels and photoemission from seven groups on silicon. Between channels, a change in the insulator's conduction edge over the channel's valence edge was 0.68 eV off (root mean square), where 0.5 was allowed and predicting no change gives 0.70. A change of insulator was 0.69 eV off for electrons, against 0.64, and 0.87 for holes, against 0.92. Without silica, both were about twice as far off as predicting no change. Against internal photoemission, the conduction edges of insulators other than silica lay 0.5 eV too low on silicon, on average, and 0.5 eV too high on germanium. Barriers for holes were 0.7 eV too high on average, and Al₂O₃'s and HfO₂'s on silicon 0.9 to 2.3 eV too high. Nine of the alloy channels weren't compared, SiGe among them. The channel's gap, which the barrier for electrons subtracts, is unchecked, as are the density, the permittivity and the bonds.", "properties": {}}, "caveats": ["The potential feels no long-range field, and it sets where the ions near the interface end up, and so the interface's dipole. Melting eight pairs again in r²SCAN moved their mean barriers by up to 0.7 eV, and the standard errors leave that out.", "A stack has a gap if r²SCAN gives it over 0.3 eV at its one k-point. The others are averaged in, and the mean is unsound if they are the majority.", "By our own rule, a cell is partly crystallised if its cations' strongest Bragg peak is over half a perfect crystal's. Glassy ones have 0.15 to 0.4 of it, and some lie between.", "The hybrid's gaps of these glasses can miss those of real films by about 2 eV either way. Silica's is 9.9 eV against a measured 8.9 (Afanas'ev and Stesmans, 2000)."], "this_stack": {"electron_barrier_ev": 0.547, "hole_barrier_ev": 4.993, "r2scan_gap_at_one_k_point_ev": 0.505}, "mean_of_all_stacks": {"electron_barrier_ev": null, "hole_barrier_ev": null, "percent_with_a_gap": 30.0}, "partly_crystallised": false, "strongest_bragg_peak_of_the_cations": 0.249, "mean_atom_of_the_channel_faces": {"bonds_to_insulator_anions": 2.062, "bonds_to_insulator_cations": 0.0, "bonds_along_the_face": 0.0, "share_with_under_four_bonds": 0.0}, "largest_force_left_ev_angstrom": 0.078, "quench_ps": 14.7, "structure_from_learned_potential": {"lattice_angstrom": [[10.88, 0.0, 0.0], [0.0, 10.88, 0.0], [0.0, 0.0, 33.115]], "sites_fractional": [["Si", 0.978, 0.975, 0.4261], ["Si", 0.2666, 0.2677, 0.4106], ["Si", 0.0248, 0.5147, 0.4125], ["Si", 0.2359, 0.7201, 0.4145], ["Si", 0.5358, 0.0119, 0.405], ["Si", 0.7339, 0.2281, 0.4071], ["Si", 0.4878, 0.4669, 0.405], ["Si", 0.7772, 0.7688, 0.4065], ["Si", 0.1266, 0.3739, 0.3696], ["Si", 0.3756, 0.12, 0.3712], ["Si", 0.1256, 0.8788, 0.3767], ["Si", 0.378, 0.622, 0.3709], ["Si", 0.6298, 0.3674, 0.3647], ["Si", 0.8851, 0.1159, 0.3713], ["Si", 0.6343, 0.8697, 0.3652], ["Si", 0.8869, 0.6237, 0.3694], ["Si", 0.9994, 0.2482, 0.3295], ["Si", 0.2475, 0.9973, 0.3309], ["Si", 0.0068, 0.7554, 0.3298], ["Si", 0.2502, 0.5006, 0.3286], ["Si", 0.4961, 0.2452, 0.3273], ["Si", 0.7566, 0.0039, 0.3274], ["Si", 0.4987, 0.7477, 0.3285], ["Si", 0.754, 0.5033, 0.3285], ["Si", 0.125, 0.125, 0.2875], ["Si", 0.375, 0.375, 0.2875], ["Si", 0.125, 0.625, 0.2875], ["Si", 0.375, 0.875, 0.2875], ["Si", 0.625, 0.125, 0.2875], ["Si", 0.875, 0.375, 0.2875], ["Si", 0.625, 0.625, 0.2875], ["Si", 0.875, 0.875, 0.2875], ["Si", 0.0, 0.0, 0.2464], ["Si", 0.25, 0.25, 0.2464], ["Si", 0.0, 0.5, 0.2464], ["Si", 0.25, 0.75, 0.2464], ["Si", 0.5, 0.0, 0.2464], ["Si", 0.75, 0.25, 0.2464], ["Si", 0.5, 0.5, 0.2464], ["Si", 0.75, 0.75, 0.2464], ["Si", 0.125, 0.375, 0.2053], ["Si", 0.375, 0.125, 0.2053], ["Si", 0.125, 0.875, 0.2053], ["Si", 0.375, 0.625, 0.2053], ["Si", 0.625, 0.375, 0.2053], ["Si", 0.875, 0.125, 0.2053], ["Si", 0.625, 0.875, 0.2053], ["Si", 0.875, 0.625, 0.2053], ["Si", 0.0, 0.25, 0.1643], ["Si", 0.25, 0.0, 0.1643], ["Si", 0.0, 0.75, 0.1643], ["Si", 0.25, 0.5, 0.1643], ["Si", 0.5, 0.25, 0.1643], ["Si", 0.75, 0.0, 0.1643], ["Si", 0.5, 0.75, 0.1643], ["Si", 0.75, 0.5, 0.1643], ["Si", 0.125, 0.125, 0.1232], ["Si", 0.375, 0.375, 0.1232], ["Si", 0.125, 0.625, 0.1232], ["Si", 0.375, 0.875, 0.1232], ["Si", 0.625, 0.125, 0.1232], ["Si", 0.875, 0.375, 0.1232], ["Si", 0.625, 0.625, 0.1232], ["Si", 0.875, 0.875, 0.1232], ["Si", 0.0016, 0.9973, 0.0826], ["Si", 0.2559, 0.2452, 0.0804], ["Si", 0.0013, 0.4992, 0.0828], ["Si", 0.2511, 0.7497, 0.0809], ["Si", 0.5, 0.9977, 0.0786], ["Si", 0.7464, 0.2542, 0.0846], ["Si", 0.4995, 0.5016, 0.08], ["Si", 0.746, 0.7526, 0.0795], ["Si", 0.1293, 0.374, 0.042], ["Si", 0.3731, 0.1203, 0.0348], ["Si", 0.1192, 0.8707, 0.04], ["Si", 0.3786, 0.6287, 0.037], ["Si", 0.6253, 0.3713, 0.0407], ["Si", 0.8705, 0.1261, 0.0469], ["Si", 0.6281, 0.877, 0.0334], ["Si", 0.8759, 0.624, 0.0418], ["Si", 0.9776, 0.2643, 0.0072], ["Si", 0.2477, 0.9762, 0.9947], ["Si", 0.0163, 0.7231, 0.9985], ["Si", 0.2278, 0.5198, 0.0003], ["Si", 0.5324, 0.225, 0.9976], ["Si", 0.7503, 0.0293, 0.9979], ["Si", 0.4702, 0.779, 0.9917], ["Si", 0.7751, 0.4766, 0.0025], ["O", 0.9072, 0.4685, 0.7265], ["O", 0.2051, 0.203, 0.6316], ["O", 0.8047, 0.3943, 0.6123], ["O", 0.9763, 0.9186, 0.894], ["O", 0.4363, 0.2164, 0.4872], ["O", 0.4878, 0.2993, 0.9589], ["O", 0.7213, 0.8248, 0.8284], ["O", 0.8823, 0.3741, 0.9925], ["O", 0.4442, 0.5184, 0.7309], ["O", 0.3252, 0.2053, 0.5537], ["O", 0.5376, 0.4695, 0.8156], ["Ga", 0.4176, 0.6559, 0.4942], ["P", 0.5898, 0.8767, 0.6225], ["O", 0.3419, 0.4708, 0.6629], ["O", 0.0987, 0.8137, 0.535], ["P", 0.39, 0.7033, 0.5842], ["O", 0.9044, 0.0664, 0.8113], ["Ga", 0.8123, 0.1264, 0.8565], ["O", 0.931, 0.9671, 0.7434], ["P", 0.7177, 0.6618, 0.4908], ["O", 0.7392, 0.2596, 0.8353], ["O", 0.4757, 0.3355, 0.8734], ["O", 0.8172, 0.3652, 0.914], ["O", 0.3457, 0.6856, 0.6881], ["O", 0.1602, 0.3965, 0.7466], ["Ga", 0.6324, 0.3704, 0.8514], ["O", 0.7564, 0.2931, 0.4502], ["Ga", 0.2058, 0.8701, 0.4932], ["P", 0.0256, 0.8615, 0.7561], ["O", 0.107, 0.8444, 0.7175], ["O", 0.8263, 0.5409, 0.7945], ["O", 0.7556, 0.5303, 0.5012], ["Ga", 0.9676, 0.2966, 0.9192], ["Ga", 0.4094, 0.4886, 0.8551], ["O", 0.5424, 0.8533, 0.8797], ["O", 0.5116, 0.9429, 0.4482], ["O", 0.0173, 0.2008, 0.9639], ["O", 0.6291, 0.1238, 0.417], ["O", 0.4598, 0.6392, 0.8766], ["O", 0.4974, 0.2526, 0.7508], ["P", 0.215, 0.4151, 0.9161], ["Ga", 0.2175, 0.5411, 0.6346], ["O", 0.3781, 0.3689, 0.42], ["O", 0.8121, 0.605, 0.6501], ["O", 0.7308, 0.5315, 0.9579], ["O", 0.9585, 0.7401, 0.763], ["O", 0.3083, 0.4534, 0.7996], ["O", 0.0506, 0.8894, 0.4661], ["O", 0.6464, 0.8147, 0.6595], ["O", 0.7568, 0.1151, 0.7537], ["Ga", 0.9448, 0.8509, 0.5104], ["O", 0.1338, 0.4163, 0.6106], ["Ga", 0.6762, 0.6603, 0.6822], ["Ga", 0.6267, 0.1729, 0.6348], ["O", 0.6992, 0.4013, 0.7496], ["O", 0.2737, 0.4703, 0.9556], ["O", 0.6767, 0.8714, 0.5858], ["Ga", 0.989, 0.0343, 0.9345], ["O", 0.3072, 0.0043, 0.4964], ["O", 0.3512, 0.5079, 0.5006], ["Ga", 0.4939, 0.2203, 0.5514], ["O", 0.9643, 0.7682, 0.9568], ["P", 0.6894, 0.8701, 0.869], ["Ga", 0.9122, 0.7579, 0.904], ["P", 0.888, 0.092, 0.7666], ["O", 0.1293, 0.6185, 0.4245], ["O", 0.0002, 0.7382, 0.8512], ["P", 0.7771, 0.5008, 0.9137], ["Ga", 0.0734, 0.8993, 0.8484], ["Ga", 0.1371, 0.8416, 0.5896], ["O", 0.9754, 0.1923, 0.7508], ["O", 0.9985, 0.8277, 0.6183], ["O", 0.4348, 0.5712, 0.5864], ["O", 0.1995, 0.9972, 0.8588], ["O", 0.8476, 0.0006, 0.9632], ["Ga", 0.2856, 0.9819, 0.9037], ["Ga", 0.8415, 0.3962, 0.4813], ["P", 0.4187, 0.5619, 0.689], ["Ga", 0.014, 0.3383, 0.7276], ["O", 0.1133, 0.131, 0.532], ["O", 0.5458, 0.4968, 0.4492], ["Ga", 0.4633, 0.3924, 0.4849], ["O", 0.7357, 0.6237, 0.7309], ["O", 0.7472, 0.7994, 0.9044], ["Ga", 0.8581, 0.2662, 0.5804], ["Ga", 0.4749, 0.0435, 0.4886], ["O", 0.3303, 0.8128, 0.9028], ["Ga", 0.6526, 0.2375, 0.7333], ["O", 0.5056, 0.7323, 0.9451], ["O", 0.7467, 0.1432, 0.5922], ["O", 0.2564, 0.6942, 0.6033], ["O", 0.1246, 0.6221, 0.9897], ["Ga", 0.2567, 0.1735, 0.5009], ["O", 0.5504, 0.0089, 0.6305], ["Ga", 0.1874, 0.6988, 0.7109], ["P", 0.1871, 0.4952, 0.779], ["O", 0.2522, 0.2809, 0.9131], ["P", 0.0971, 0.293, 0.6319], ["O", 0.5732, 0.0704, 0.5343], ["O", 0.7222, 0.685, 0.4445], ["O", 0.8821, 0.2807, 0.5245], ["O", 0.9616, 0.0994, 0.4539], ["Ga", 0.7204, 0.012, 0.5572], ["O", 0.6889, 0.2213, 0.6802], ["O", 0.2452, 0.9608, 0.593], ["O", 0.6818, 0.5674, 0.588], ["O", 0.1718, 0.9996, 0.9515], ["O", 0.9438, 0.1543, 0.892], ["O", 0.1005, 0.9035, 0.7915], ["O", 0.8821, 0.5839, 0.9018], ["O", 0.2582, 0.4931, 0.8809], ["P", 0.7917, 0.5063, 0.7512], ["Ga", 0.958, 0.6391, 0.8101], ["P", 0.4572, 0.7566, 0.9005], ["O", 0.0437, 0.3165, 0.6731], ["O", 0.9689, 0.4597, 0.4536], ["O", 0.9233, 0.5841, 0.5892], ["O", 0.0797, 0.5128, 0.8078], ["O", 0.8573, 0.8802, 0.4271], ["O", 0.3763, 0.7542, 0.5416], ["O", 0.417, 0.0702, 0.9162], ["O", 0.1017, 0.6195, 0.6672], ["O", 0.5586, 0.3718, 0.5329], ["Ga", 0.5568, 0.45, 0.5827], ["O", 0.5403, 0.5785, 0.6651], ["Ga", 0.9721, 0.6787, 0.637], ["O", 0.6407, 0.126, 0.9849], ["P", 0.8046, 0.5337, 0.6074], ["O", 0.7043, 0.011, 0.8748], ["Ga", 0.4197, 0.2322, 0.9136], ["O", 0.586, 0.6911, 0.5045], ["O", 0.4692, 0.7948, 0.6106], ["Ga", 0.2092, 0.1175, 0.5827], ["O", 0.2979, 0.7549, 0.4616], ["O", 0.075, 0.4243, 0.9184], ["O", 0.359, 0.8777, 0.9847], ["O", 0.6701, 0.5054, 0.8845], ["Ga", 0.9623, 0.1343, 0.5071], ["O", 0.2017, 0.2302, 0.4528], ["O", 0.2105, 0.6199, 0.7578], ["O", 0.868, 0.9976, 0.5289], ["O", 0.5359, 0.2872, 0.6037], ["O", 0.8096, 0.7512, 0.5111], ["Ga", 0.4662, 0.4001, 0.7716], ["O", 0.0046, 0.2285, 0.603]]}, "structure_after_r2scan": {"lattice_angstrom": [[10.88, 0.0, 0.0], [0.0, 10.88, 0.0], [0.0, 0.0, 33.115]], "sites_fractional": [["Si", 0.9732, 0.9841, 0.4231], ["Si", 0.2651, 0.2689, 0.4104], ["Si", 0.0218, 0.5164, 0.4128], ["Si", 0.2298, 0.7209, 0.413], ["Si", 0.5339, 0.0135, 0.4052], ["Si", 0.7259, 0.2319, 0.4088], ["Si", 0.4764, 0.4811, 0.4042], ["Si", 0.776, 0.7742, 0.4067], ["Si", 0.1238, 0.375, 0.3702], ["Si", 0.3754, 0.1219, 0.3716], ["Si", 0.1234, 0.8813, 0.3773], ["Si", 0.3693, 0.627, 0.3683], ["Si", 0.6246, 0.3743, 0.3676], ["Si", 0.8784, 0.1208, 0.3727], ["Si", 0.6325, 0.872, 0.3654], ["Si", 0.8842, 0.6261, 0.3704], ["Si", 0.9978, 0.2474, 0.3297], ["Si", 0.2476, 0.9978, 0.3309], ["Si", 0.0063, 0.7553, 0.33], ["Si", 0.2466, 0.4982, 0.3276], ["Si", 0.497, 0.2481, 0.328], ["Si", 0.7561, 0.0049, 0.3273], ["Si", 0.4992, 0.7491, 0.3279], ["Si", 0.7527, 0.5035, 0.3291], ["Si", 0.125, 0.125, 0.2875], ["Si", 0.375, 0.375, 0.2875], ["Si", 0.125, 0.625, 0.2875], ["Si", 0.375, 0.875, 0.2875], ["Si", 0.625, 0.125, 0.2875], ["Si", 0.875, 0.375, 0.2875], ["Si", 0.625, 0.625, 0.2875], ["Si", 0.875, 0.875, 0.2875], ["Si", 0.0, 0.0, 0.2464], ["Si", 0.25, 0.25, 0.2464], ["Si", 0.0, 0.5, 0.2464], ["Si", 0.25, 0.75, 0.2464], ["Si", 0.5, 0.0, 0.2464], ["Si", 0.75, 0.25, 0.2464], ["Si", 0.5, 0.5, 0.2464], ["Si", 0.75, 0.75, 0.2464], ["Si", 0.125, 0.375, 0.2053], ["Si", 0.375, 0.125, 0.2053], ["Si", 0.125, 0.875, 0.2053], ["Si", 0.375, 0.625, 0.2053], ["Si", 0.625, 0.375, 0.2053], ["Si", 0.875, 0.125, 0.2053], ["Si", 0.625, 0.875, 0.2053], ["Si", 0.875, 0.625, 0.2053], ["Si", 0.0, 0.25, 0.1643], ["Si", 0.25, 0.0, 0.1643], ["Si", 0.0, 0.75, 0.1643], ["Si", 0.25, 0.5, 0.1643], ["Si", 0.5, 0.25, 0.1643], ["Si", 0.75, 0.0, 0.1643], ["Si", 0.5, 0.75, 0.1643], ["Si", 0.75, 0.5, 0.1643], ["Si", 0.125, 0.125, 0.1232], ["Si", 0.375, 0.375, 0.1232], ["Si", 0.125, 0.625, 0.1232], ["Si", 0.375, 0.875, 0.1232], ["Si", 0.625, 0.125, 0.1232], ["Si", 0.875, 0.375, 0.1232], ["Si", 0.625, 0.625, 0.1232], ["Si", 0.875, 0.875, 0.1232], ["Si", 0.002, 0.9977, 0.0826], ["Si", 0.2523, 0.247, 0.0813], ["Si", 0.0013, 0.4965, 0.0825], ["Si", 0.2518, 0.7495, 0.0808], ["Si", 0.5002, 0.997, 0.0808], ["Si", 0.7465, 0.2552, 0.0846], ["Si", 0.4996, 0.502, 0.081], ["Si", 0.7488, 0.7501, 0.0809], ["Si", 0.1248, 0.3687, 0.0402], ["Si", 0.3735, 0.1216, 0.0393], ["Si", 0.1238, 0.8754, 0.0399], ["Si", 0.3788, 0.6241, 0.037], ["Si", 0.625, 0.3757, 0.0413], ["Si", 0.8676, 0.1238, 0.0469], ["Si", 0.6272, 0.8734, 0.0373], ["Si", 0.8763, 0.6229, 0.0422], ["Si", 0.9689, 0.2601, 0.0055], ["Si", 0.2647, 0.9794, 0.9975], ["Si", 0.0182, 0.7265, 0.0017], ["Si", 0.2241, 0.5193, 0.0011], ["Si", 0.5217, 0.2305, 0.002], ["Si", 0.7318, 0.0302, 0.002], ["Si", 0.4792, 0.7751, 0.9954], ["Si", 0.7738, 0.4782, 0.0023], ["O", 0.8799, 0.4929, 0.7232], ["O", 0.195, 0.2335, 0.6292], ["O", 0.7856, 0.4079, 0.6123], ["O", 0.9928, 0.9289, 0.9003], ["O", 0.4277, 0.2148, 0.4862], ["O", 0.4684, 0.302, 0.9638], ["O", 0.7452, 0.7713, 0.8315], ["O", 0.8749, 0.3708, 0.9898], ["O", 0.4168, 0.5611, 0.7347], ["O", 0.316, 0.2108, 0.5521], ["O", 0.4995, 0.4892, 0.8172], ["Ga", 0.4189, 0.6507, 0.4887], ["P", 0.5713, 0.8928, 0.6192], ["O", 0.3046, 0.5085, 0.669], ["O", 0.0903, 0.8231, 0.5346], ["P", 0.3741, 0.7139, 0.5813], ["O", 0.8763, 0.1245, 0.8042], ["Ga", 0.7749, 0.1416, 0.8501], ["O", 0.8843, 0.9859, 0.7438], ["P", 0.7124, 0.6717, 0.4913], ["O", 0.685, 0.269, 0.8349], ["O", 0.457, 0.3636, 0.8796], ["O", 0.7985, 0.377, 0.9099], ["O", 0.3097, 0.7253, 0.6927], ["O", 0.1094, 0.393, 0.7577], ["Ga", 0.6033, 0.3975, 0.8526], ["O", 0.747, 0.2979, 0.4522], ["Ga", 0.2013, 0.8667, 0.4918], ["P", 0.9846, 0.8883, 0.7591], ["O", 0.0691, 0.8695, 0.7215], ["O", 0.796, 0.5545, 0.7923], ["O", 0.7514, 0.5398, 0.5012], ["Ga", 0.941, 0.2984, 0.9185], ["Ga", 0.3746, 0.5002, 0.8574], ["O", 0.5561, 0.8231, 0.875], ["O", 0.5028, 0.9415, 0.4477], ["O", 0.9924, 0.191, 0.9606], ["O", 0.6267, 0.1229, 0.4205], ["O", 0.4353, 0.6317, 0.8867], ["O", 0.4558, 0.2885, 0.7497], ["P", 0.1955, 0.4129, 0.9179], ["Ga", 0.1934, 0.5696, 0.6336], ["O", 0.3767, 0.3729, 0.4235], ["O", 0.781, 0.6235, 0.6468], ["O", 0.7274, 0.5376, 0.9579], ["O", 0.9207, 0.7669, 0.7668], ["O", 0.268, 0.4833, 0.8002], ["O", 0.049, 0.8957, 0.4656], ["O", 0.6254, 0.837, 0.6577], ["O", 0.7078, 0.1347, 0.7512], ["Ga", 0.9383, 0.8616, 0.5076], ["O", 0.1179, 0.4435, 0.6078], ["Ga", 0.6489, 0.6833, 0.6806], ["Ga", 0.6035, 0.1882, 0.631], ["O", 0.673, 0.421, 0.7463], ["O", 0.2621, 0.4719, 0.955], ["O", 0.6651, 0.8849, 0.5848], ["Ga", 0.9329, 0.0454, 0.9322], ["O", 0.2987, 0.0039, 0.4977], ["O", 0.3447, 0.511, 0.5058], ["Ga", 0.4844, 0.2266, 0.5459], ["O", 0.9601, 0.771, 0.9606], ["P", 0.6992, 0.8499, 0.8663], ["Ga", 0.9242, 0.7647, 0.9075], ["P", 0.8438, 0.1205, 0.7599], ["O", 0.1264, 0.6191, 0.426], ["O", 0.9951, 0.7541, 0.8538], ["P", 0.7683, 0.5148, 0.9127], ["Ga", 0.0751, 0.9086, 0.8511], ["Ga", 0.1202, 0.8608, 0.5881], ["O", 0.9207, 0.2085, 0.7342], ["O", 0.9752, 0.8475, 0.6137], ["O", 0.4154, 0.5817, 0.5878], ["O", 0.2116, 0.9909, 0.8581], ["O", 0.8098, 0.9931, 0.963], ["Ga", 0.2945, 0.9967, 0.9049], ["Ga", 0.8349, 0.4046, 0.4807], ["P", 0.3835, 0.6027, 0.693], ["Ga", 0.9829, 0.3599, 0.7244], ["O", 0.101, 0.1424, 0.5329], ["O", 0.5138, 0.5314, 0.4498], ["Ga", 0.4401, 0.3953, 0.4813], ["O", 0.7091, 0.6453, 0.7291], ["O", 0.7605, 0.8174, 0.9058], ["Ga", 0.843, 0.2811, 0.58], ["Ga", 0.4654, 0.0429, 0.4875], ["O", 0.3476, 0.831, 0.907], ["Ga", 0.6084, 0.2645, 0.731], ["O", 0.5214, 0.7405, 0.9474], ["O", 0.7339, 0.1555, 0.5918], ["O", 0.2421, 0.7134, 0.6019], ["O", 0.1242, 0.6249, 0.9911], ["Ga", 0.2444, 0.1711, 0.5006], ["O", 0.5292, 0.0246, 0.6259], ["Ga", 0.146, 0.7252, 0.7103], ["P", 0.1385, 0.5127, 0.7813], ["O", 0.2388, 0.2809, 0.9141], ["P", 0.0857, 0.3213, 0.6303], ["O", 0.5656, 0.0753, 0.5327], ["O", 0.7158, 0.6939, 0.4452], ["O", 0.8723, 0.2904, 0.525], ["O", 0.9571, 0.1045, 0.454], ["Ga", 0.7133, 0.0233, 0.5559], ["O", 0.642, 0.2461, 0.678], ["O", 0.2237, 0.9808, 0.5974], ["O", 0.6566, 0.5732, 0.5848], ["O", 0.2096, 0.0172, 0.9541], ["O", 0.8938, 0.1598, 0.8902], ["O", 0.0527, 0.9401, 0.7946], ["O", 0.8773, 0.5938, 0.9018], ["O", 0.2226, 0.4923, 0.8811], ["P", 0.7645, 0.5261, 0.7486], ["Ga", 0.8972, 0.677, 0.8156], ["P", 0.4618, 0.7556, 0.9042], ["O", 0.0434, 0.3535, 0.6724], ["O", 0.9672, 0.4619, 0.4546], ["O", 0.8962, 0.5982, 0.587], ["O", 0.0399, 0.5494, 0.8104], ["O", 0.855, 0.8838, 0.4289], ["O", 0.3638, 0.7572, 0.5383], ["O", 0.4319, 0.0872, 0.9063], ["O", 0.0723, 0.6509, 0.6637], ["O", 0.5494, 0.3779, 0.5269], ["Ga", 0.5305, 0.4606, 0.5747], ["O", 0.5019, 0.6182, 0.6677], ["Ga", 0.9417, 0.7001, 0.6319], ["O", 0.6267, 0.1297, 0.9887], ["P", 0.7783, 0.546, 0.6052], ["O", 0.7042, 0.9871, 0.8562], ["Ga", 0.4105, 0.2448, 0.9159], ["O", 0.5815, 0.6983, 0.5061], ["O", 0.4547, 0.8088, 0.6067], ["Ga", 0.1975, 0.1356, 0.583], ["O", 0.295, 0.7541, 0.4597], ["O", 0.0564, 0.4168, 0.9243], ["O", 0.374, 0.8781, 0.9898], ["O", 0.662, 0.531, 0.8834], ["Ga", 0.952, 0.1443, 0.5063], ["O", 0.1975, 0.2335, 0.4526], ["O", 0.16, 0.6168, 0.7503], ["O", 0.861, 0.0067, 0.5288], ["O", 0.5188, 0.2998, 0.598], ["O", 0.8036, 0.7612, 0.5118], ["Ga", 0.421, 0.4326, 0.7721], ["O", 0.9877, 0.2521, 0.6053]]}, "definitions": "The barrier for holes is the channel's valence edge less the insulator's, and that for electrons is the insulator's conduction edge less the channel's. By our own rule, the glass's valence edge passes over one filled level for every 20 anions, which in oxides usually puts it 0.2 to 0.7 eV under the highest, and with nitrogen can put it further. Its conduction edge passes over up to as many empty levels that are spread over fewer than ten atoms.", "notes_on_the_results": {"why_null": "Most of this design's stacks have no gap, so charge can cross their interfaces and pin the line-up. The mean barriers are left null, as are those of each stack with no gap."}, "run_times": ["r²SCAN and HSE06 on the channel's crystal in our DFT code (8 atoms): 26 s on 16 vCPUs (Intel Xeon).", "melt, quench and vibrations of the glass with PET-MAD, 6 runs (112 atoms): 981 to 3,037 s each on 4 vCPUs (AMD EPYC, Intel Xeon).", "r²SCAN relaxation of the glass in our DFT code, 6 runs (112 atoms): 212 to 988 s each on 16 vCPUs (AMD EPYC, Intel Xeon).", "levels of the glass in our DFT code, once with HSE06 and twice with dielectric-dependent PBE0, 6 runs (112 atoms): 324 to 990 s each on 16 vCPUs (AMD EPYC, Intel Xeon).", "melt and quench of the insulator on the channel with PET-MAD, 10 runs (233 atoms): 658 to 1,664 s each on 16 vCPUs (AMD EPYC, Intel Xeon).", "r²SCAN relaxation of the stack in our DFT code, 10 runs (233 atoms): 128 to 502 s each on 16 vCPUs (AMD EPYC, Intel Xeon)."]}